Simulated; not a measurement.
{"formula": "RbPb", "space_group": "I4_1/acd", "property": "band gap under pressure", "method": {"name": "r²SCAN, from cells of slightly less and more volume with the shape and atoms relaxed, at 0 K", "program": "dft", "known_error": "In our tests of r²SCAN on nine mostly stiff crystals without moments, the gap's dE/d ln V was on average 1.0 eV from the measured one and its dE/dP 7 meV per GPa, though a soft crystal's error per GPa can be many times that."}, "notes": ["The slopes leave out spin–orbit coupling, which can change them."], "caution": "Some of these results are doubtful; see the notes after them.", "structure": {"origin_choice": 2, "cell": {"a": 12.009, "c": 19.638}, "sites": [["Rb", "16e", 0.1363, 0, 0.25], ["Rb", "16f", 0.1215, 0.3715, 0.125], ["Pb", "32g", 0.062, 0.1365, 0.4313]], "relaxed_in": "r²SCAN", "starting_structure": "a measured one from the Crystallography Open Database"}, "values": {"gap_slope_with_pressure_meV_per_GPa": 86.2, "gap_slope_with_log_volume_eV": -0.99, "least_direct_gap_slope_with_log_volume_eV": 2.01, "hydrostatic_bulk_modulus_GPa": 11.5}, "ground_state": {"method": "r²SCAN", "program": "dft", "energy_above_hull_meV_per_atom": 0, "band_gap_eV": 0.74, "band_gap_with_spin_orbit_eV": 0.71, "magnetic_order": "none"}, "notes_on_the_results": {"notes": ["With 2% less and more volume (steps of 0.02 in ln V), and the shape and atoms relaxed, the pressure changes by +0.24 and −0.22 GPa, which is a bulk modulus of 11.5 GPa. Each 1% of volume changes a by 0.36% and c by 0.27%.", "The r²SCAN gap changes by +20 meV when squeezed and by −20 meV when stretched, so dE/d ln V is −0.99 eV and dE/dP is 86.2 meV per GPa.", "The least direct gap changes by −41 meV when squeezed and by +39 meV when stretched, so its dE/d ln V is 2.01 eV and its dE/dP is −174.8 meV per GPa.", "A slope of under 1 eV in the volume is within the method's error, so even its sign is unsure.", "The remaining notes are on the crystal's structure and ground state.", "Spin–orbit coupling narrows the gap in r²SCAN little, if at all. In our tests on such compounds of Pb, Bi or Po, that gap was typically 20 to 30% narrower than HSE06's, which may itself be too wide."]}, "run_times": {"this_property": ["r²SCAN relaxation in a fixed cell, 5 runs (32 atoms, 3×3×3 k-mesh): from 12 s (1 step) to 26 s (4 steps) on 16 vCPUs, summing to 92 s.", "r²SCAN single point with band energies, 3 runs (32 atoms, 16 k-points, bands at 12 k-points): 15 to 16 s each on 16 vCPUs, summing to 46 s.", "Together these used 37 vCPU-minutes."]}}